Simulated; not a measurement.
{"formula": "Nb4FeBi2", "space_group": "I4/mcm", "property": "magnetocrystalline anisotropy and orbital moments", "method": {"name": "r²SCAN with spin–orbit coupling, in the projected form, by second variation, summed by tetrahedra", "program": "dft", "known_error": "On 20 ferromagnetic metals in our tests, given their measured structures and orders, it had the measured easy direction for 16 and the anisotropy constant within a factor of two for 10, but another order can reverse its sign. r²SCAN has no unique form for spins that can tilt. On 60 random magnets with small cells, in the DFT code but with smearing, older PAW data and coarser k-meshes, the spin–orbit part in its multicollinear form, which we trust less, differed from the projected form's by a median of 21%, and had the other sign for 6. In the projected form, second variation came within 10% of self-consistent runs for 56 of the 58 of those that had both."}, "notes": ["With so heavy an element, second variation can be a third off a self-consistent result.", "The anisotropy is for 0 K, and includes the dipolar energy. We haven't tested the orbital moments against measurements.", "The remaining notes are on the crystal's structure and ground state.", "r²SCAN puts the magnetic metals Cr, Fe and Co too low in energy beside many of their compounds, so one that has been made can seem unstable, most of all where that element is among its competing phases.", "r²SCAN can give a metal moments that are too large, or that the real one lacks, and can choose the wrong order."], "values": {"anisotropy_constant_MJ_per_m3": 0.27, "anisotropy_energy_meV_per_magnetic_atom": 0.24, "easy_axis": "c", "direction_is_clear_of_the_k_point_error": true, "orbital_moments_μB": {"spins along c": {"Fe": 0.058}, "spins along [110]": {"Fe": 0.065}}}, "structure": {"cell": {"a": 10.742, "c": 4.901}, "sites": [["Nb", "16k", 0.0844, 0.1993, 0], ["Fe", "4a", 0, 0, 0.25], ["Bi", "8h", 0.1398, 0.6398, 0]], "relaxed_in": "r²SCAN", "starting_structure": "a calculated one, made by putting other elements into a structure from the Materials Project or the Crystallography Open Database and relaxing it with the learned potential PET-OMat"}, "ground_state": {"method": "r²SCAN", "program": "dft", "energy_above_hull_meV_per_atom": 29, "magnetic_order": "antiferromagnetic"}, "notes_on_the_results": {"notes": ["In the calculated order, spins are opposed in all of the Fe–Fe pairs at 2.45 Å. The real crystal's pattern can be another.", "Spin–orbit coupling is added to the collinear state by second variation. In r²SCAN the spin moments within atomic spheres are Fe ±2.46 μB.", "The easy axis is c. Spins at right angles to it, along [110], cost 0.237 meV per magnetic atom more, so K = 0.268 MJ/m³, to within about 0.066 from the k-points and how they are summed.", "In meV per magnetic atom, the energy along [110] less that along c is made of +0.321 from spin–orbit coupling in second variation with smearing, −0.025 from removing the smearing and −0.059 from the dipolar fields between the atoms (without a sample's shape). Half the change in each element's spin–orbit energy is Nb +0.566, Fe +0.349, Bi −0.507. That splits what two elements cause together equally between them, and would add up to the first part if second order were exact.", "Orbital moments are means over a site's atoms, projected on orthogonalised (Löwdin) atomic orbitals, in second variation, and positive where parallel to the atom's spin.", "The dipolar part is summed over the spin density of the run without spin–orbit coupling. It leaves out each atom's field on itself, taking an atom to be all the points that lie nearest to it. With touching spheres as the atoms, it would be −0.058 meV per magnetic atom, in place of −0.059.", "In its projected form, r²SCAN sees the spin density only along the direction that is being tested, so a tilt of the spins away from that direction has no exchange field.", "The finest k-mesh has 5,184 points. The directions' energies are summed on it by tetrahedra, which have no smearing but converge more slowly with the k-mesh. The density, the spin and orbital moments and the elements' shares have a Gaussian smearing of 0.1 eV. The PAW data and the cutoff, of 561 eV, are the defaults of the DFT code."]}, "run_times": {"this_property": ["r²SCAN single point (14 atoms, 192 k-points, spin-polarised): 49 s on 8 vCPUs (Intel Xeon).", "NumPy and SciPy, dipolar sum over the spin density: 9 s on 8 vCPUs (Intel Xeon).", "r²SCAN single point with force-theorem magnetic anisotropy, continued from the converged state, 2 runs (14 atoms, 192 k-points, spin-polarised): 5.2 min (1,536-point k-mesh for the non-self-consistent bands) and 13 min (5,184-point k-mesh for the non-self-consistent bands) on 8 vCPUs (Intel Xeon).", "Together these used 2.5 vCPU-hours."]}}